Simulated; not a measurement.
{"material": "amorphous Sc₀.₉Mg₀.₁O₁.₂₄N₀.₁₄ on GaP", "family": "amorphous insulators on silicon, germanium and other cubic channels", "design": {"channel": "GaP", "host": "Sc", "guest": "Mg", "share": 0.1, "nitrogen": 0.1}, "what": "one periodic stack of amorphous Sc₀.₉Mg₀.₁O₁.₂₄N₀.₁₄ and GaP(001), with two interfaces", "formula": "Ga48Mg5Sc48N8O77P40", "method": "A stack is periodic, with two abrupt interfaces on GaP(001), and has no native oxide, interlayer, hydrogen or fixed charge. Both of the channel's faces end in Ga. The insulator has just enough extra anions to take the electrons of the faces' cut bonds. The insulator was melted and quenched between the faces by the learned potential PET-MAD, with every mass set to 25 u, under restraints that keep the channel whole, its back bonds free of anions, the anions apart and the film unpolarised. Then r²SCAN relaxed it for up to about eight steps at one k-point, with the channel's inner planes held, and lined up the two sides by the potentials at their atoms. The insulator's edges are medians over 6 cells of the glass alone, which PET-MAD quenched and r²SCAN relaxed. They are from PBE0 with 1/ε∞ of exact exchange, in one snapshot of PET-MAD's zero-point and 300 K vibrations. The channel's edges are HSE06's at r²SCAN's lattice, with the valence edge raised as spin–orbit coupling raises r²SCAN's. The code is our DFT code, but for the channel's lattice and spin–orbit shift and the glass's ε∞, which are VASP's.", "check_against_measurements": {"summary": "This method failed its check, against internal photoemission from one group on 12 channels and photoemission from seven groups on silicon. Between channels, a change in the insulator's conduction edge over the channel's valence edge was 0.68 eV off (root mean square), where 0.5 was allowed and predicting no change gives 0.70. A change of insulator was 0.69 eV off for electrons, against 0.64, and 0.87 for holes, against 0.92. Without silica, both were about twice as far off as predicting no change. Against internal photoemission, the conduction edges of insulators other than silica lay 0.5 eV too low on silicon, on average, and 0.5 eV too high on germanium. Barriers for holes were 0.7 eV too high on average, and Al₂O₃'s and HfO₂'s on silicon 0.9 to 2.3 eV too high. Nine of the alloy channels weren't compared, SiGe among them. The channel's gap, which the barrier for electrons subtracts, is unchecked, as are the density, the permittivity and the bonds.", "properties": {}}, "caveats": ["The potential feels no long-range field, and it sets where the ions near the interface end up, and so the interface's dipole. Melting eight pairs again in r²SCAN moved their mean barriers by up to 0.7 eV, and the standard errors leave that out.", "A stack has a gap if r²SCAN gives it over 0.3 eV at its one k-point. The others are averaged in, and the mean is unsound if they are the majority.", "By our own rule, a cell is partly crystallised if its cations' strongest Bragg peak is over half a perfect crystal's. Glassy ones have 0.15 to 0.4 of it, and some lie between.", "The hybrid's gaps of these glasses can miss those of real films by about 2 eV either way. Silica's is 9.9 eV against a measured 8.9 (Afanas'ev and Stesmans, 2000)."], "this_stack": {"electron_barrier_ev": 1.258, "hole_barrier_ev": 1.315, "r2scan_gap_at_one_k_point_ev": 1.545}, "mean_of_all_stacks": {"electron_barrier_ev": 1.197, "hole_barrier_ev": 1.375, "percent_with_a_gap": 100.0}, "partly_crystallised": false, "strongest_bragg_peak_of_the_cations": 0.366, "mean_atom_of_the_channel_faces": {"bonds_to_insulator_anions": 1.875, "bonds_to_insulator_cations": 0.125, "bonds_along_the_face": 0.0, "share_with_under_four_bonds": 0.125}, "largest_force_left_ev_angstrom": 0.069, "quench_ps": 14.4, "structure_from_learned_potential": {"lattice_angstrom": [[10.9, 0.0, 0.0], [0.0, 10.9, 0.0], [0.0, 0.0, 30.644]], "sites_fractional": [["Ga", 0.0205, 0.0135, 0.4466], ["Ga", 0.2278, 0.2256, 0.4306], ["Ga", 0.0045, 0.5117, 0.4492], ["Ga", 0.2851, 0.7722, 0.4448], ["Ga", 0.5067, 0.9959, 0.4371], ["Ga", 0.726, 0.2211, 0.4435], ["Ga", 0.5331, 0.5193, 0.4497], ["Ga", 0.7436, 0.7506, 0.4488], ["P", 0.1225, 0.3857, 0.4008], ["P", 0.3823, 0.1267, 0.396], ["P", 0.1315, 0.8737, 0.4028], ["P", 0.3864, 0.6225, 0.4033], ["P", 0.6287, 0.375, 0.402], ["P", 0.879, 0.1224, 0.4025], ["P", 0.6352, 0.8709, 0.3976], ["P", 0.8803, 0.6313, 0.4037], ["Ga", 0.9971, 0.2509, 0.3558], ["Ga", 0.2487, 0.9975, 0.3548], ["Ga", 0.0037, 0.7522, 0.3568], ["Ga", 0.2568, 0.5061, 0.3564], ["Ga", 0.5057, 0.2583, 0.3545], ["Ga", 0.7554, 0.0014, 0.3553], ["Ga", 0.5024, 0.7482, 0.3557], ["Ga", 0.7542, 0.5019, 0.3573], ["P", 0.125, 0.125, 0.3112], ["P", 0.375, 0.375, 0.3112], ["P", 0.125, 0.625, 0.3112], ["P", 0.375, 0.875, 0.3112], ["P", 0.625, 0.125, 0.3112], ["P", 0.875, 0.375, 0.3112], ["P", 0.625, 0.625, 0.3112], ["P", 0.875, 0.875, 0.3112], ["Ga", 0.0, 0.0, 0.2668], ["Ga", 0.25, 0.25, 0.2668], ["Ga", 0.0, 0.5, 0.2668], ["Ga", 0.25, 0.75, 0.2668], ["Ga", 0.5, 0.0, 0.2668], ["Ga", 0.75, 0.25, 0.2668], ["Ga", 0.5, 0.5, 0.2668], ["Ga", 0.75, 0.75, 0.2668], ["P", 0.125, 0.375, 0.2223], ["P", 0.375, 0.125, 0.2223], ["P", 0.125, 0.875, 0.2223], ["P", 0.375, 0.625, 0.2223], ["P", 0.625, 0.375, 0.2223], ["P", 0.875, 0.125, 0.2223], ["P", 0.625, 0.875, 0.2223], ["P", 0.875, 0.625, 0.2223], ["Ga", 0.0, 0.25, 0.1778], ["Ga", 0.25, 0.0, 0.1778], ["Ga", 0.0, 0.75, 0.1778], ["Ga", 0.25, 0.5, 0.1778], ["Ga", 0.5, 0.25, 0.1778], ["Ga", 0.75, 0.0, 0.1778], ["Ga", 0.5, 0.75, 0.1778], ["Ga", 0.75, 0.5, 0.1778], ["P", 0.125, 0.125, 0.1334], ["P", 0.375, 0.375, 0.1334], ["P", 0.125, 0.625, 0.1334], ["P", 0.375, 0.875, 0.1334], ["P", 0.625, 0.125, 0.1334], ["P", 0.875, 0.375, 0.1334], ["P", 0.625, 0.625, 0.1334], ["P", 0.875, 0.875, 0.1334], ["Ga", 0.0026, 0.9983, 0.0879], ["Ga", 0.2487, 0.2507, 0.0893], ["Ga", 0.9958, 0.5008, 0.0866], ["Ga", 0.2461, 0.7551, 0.0871], ["Ga", 0.506, 0.9951, 0.088], ["Ga", 0.75, 0.2525, 0.087], ["Ga", 0.5022, 0.5029, 0.0871], ["Ga", 0.7507, 0.7451, 0.0855], ["P", 0.1198, 0.3671, 0.0421], ["P", 0.3794, 0.1295, 0.0468], ["P", 0.1188, 0.8766, 0.0386], ["P", 0.3782, 0.6342, 0.043], ["P", 0.6338, 0.3901, 0.04], ["P", 0.8757, 0.1194, 0.0445], ["P", 0.6232, 0.8659, 0.0397], ["P", 0.8731, 0.6209, 0.0373], ["Ga", 0.9759, 0.2532, 0.9971], ["Ga", 0.2614, 0.003, 0.0014], ["Ga", 0.0114, 0.7271, 0.9911], ["Ga", 0.2352, 0.517, 0.0066], ["Ga", 0.529, 0.2364, 0.005], ["Ga", 0.7526, 0.9959, 0.998], ["Ga", 0.4702, 0.7766, 0.9917], ["Ga", 0.7627, 0.4921, 0.9835], ["N", 0.7295, 0.5407, 0.9253], ["Sc", 0.1846, 0.3418, 0.5729], ["Mg", 0.6694, 0.405, 0.8719], ["Sc", 0.3504, 0.9483, 0.77], ["O", 0.2831, 0.51, 0.8557], ["Sc", 0.5194, 0.178, 0.6966], ["Sc", 0.9775, 0.9698, 0.6922], ["O", 0.4088, 0.5684, 0.7729], ["O", 0.2502, 0.9961, 0.8793], ["Sc", 0.4263, 0.1348, 0.5918], ["Sc", 0.7224, 0.4486, 0.6162], ["Sc", 0.2149, 0.5816, 0.9144], ["O", 0.8697, 0.6292, 0.7559], ["Mg", 0.6891, 0.8892, 0.6289], ["N", 0.5028, 0.7102, 0.5566], ["Sc", 0.2173, 0.6879, 0.6809], ["Sc", 0.7344, 0.9215, 0.7309], ["O", 0.2661, 0.2756, 0.8007], ["O", 0.1625, 0.5572, 0.7281], ["O", 0.1845, 0.0101, 0.791], ["O", 0.8525, 0.4231, 0.8567], ["O", 0.7676, 0.2841, 0.4971], ["O", 0.9986, 0.9606, 0.8628], ["O", 0.9054, 0.941, 0.7539], ["O", 0.7083, 0.8003, 0.8624], ["O", 0.6448, 0.6297, 0.472], ["Sc", 0.8601, 0.868, 0.8992], ["Sc", 0.135, 0.0819, 0.5338], ["O", 0.2967, 0.0356, 0.6288], ["O", 0.3494, 0.8168, 0.7211], ["Sc", 0.3125, 0.2714, 0.948], ["Sc", 0.1605, 0.3746, 0.8514], ["O", 0.8766, 0.369, 0.9689], ["O", 0.0831, 0.5909, 0.6467], ["O", 0.1448, 0.1256, 0.4658], ["O", 0.0344, 0.7646, 0.5761], ["O", 0.9979, 0.1837, 0.9418], ["Sc", 0.3328, 0.6676, 0.824], ["Sc", 0.9205, 0.0434, 0.8091], ["O", 0.2564, 0.2453, 0.8868], ["O", 0.5564, 0.8001, 0.668], ["O", 0.7362, 0.3364, 0.771], ["O", 0.4045, 0.886, 0.4656], ["O", 0.6172, 0.0998, 0.4663], ["O", 0.9505, 0.1869, 0.7665], ["O", 0.3643, 0.8995, 0.9703], ["Sc", 0.812, 0.2358, 0.7124], ["O", 0.3891, 0.5909, 0.6797], ["O", 0.8186, 0.8696, 0.675], ["O", 0.4089, 0.2629, 0.6482], ["N", 0.6286, 0.5644, 0.8332], ["O", 0.4924, 0.4427, 0.5013], ["Sc", 0.7542, 0.6869, 0.8082], ["O", 0.5149, 0.0145, 0.885], ["O", 0.2482, 0.5148, 0.5641], ["O", 0.2854, 0.2017, 0.5544], ["O", 0.0092, 0.2263, 0.8514], ["Sc", 0.0397, 0.6188, 0.7835], ["Sc", 0.4884, 0.434, 0.671], ["O", 0.1733, 0.7331, 0.7985], ["N", 0.5385, 0.4942, 0.6095], ["O", 0.5334, 0.3038, 0.8293], ["O", 0.9265, 0.6761, 0.8389], ["O", 0.7881, 0.7684, 0.5904], ["O", 0.946, 0.7365, 0.9342], ["O", 0.1975, 0.31, 0.717], ["Sc", 0.9129, 0.3447, 0.8032], ["O", 0.7649, 0.0181, 0.5788], ["O", 0.1192, 0.0815, 0.7026], ["O", 0.249, 0.7122, 0.499], ["O", 0.67, 0.3097, 0.6691], ["Sc", 0.3913, 0.848, 0.5319], ["Sc", 0.4102, 0.9254, 0.6675], ["Sc", 0.2395, 0.1845, 0.6676], ["Sc", 0.8922, 0.3717, 0.5346], ["O", 0.5898, 0.216, 0.5674], ["O", 0.6727, 0.1082, 0.7317], ["Sc", 0.637, 0.1074, 0.9235], ["Sc", 0.4314, 0.5363, 0.5546], ["Sc", 0.9374, 0.7133, 0.6351], ["O", 0.8716, 0.1241, 0.6647], ["O", 0.0667, 0.4774, 0.8981], ["O", 0.3843, 0.0638, 0.7134], ["N", 0.4123, 0.8394, 0.8242], ["Sc", 0.7922, 0.5235, 0.7127], ["O", 0.4839, 0.0742, 0.7979], ["O", 0.1444, 0.6321, 0.9749], ["O", 0.7477, 0.4948, 0.5511], ["O", 0.6121, 0.5437, 0.7219], ["O", 0.7411, 0.0404, 0.8175], ["O", 0.8172, 0.5725, 0.6514], ["O", 0.0357, 0.2519, 0.5477], ["Sc", 0.6452, 0.0713, 0.5331], ["O", 0.3124, 0.7869, 0.6303], ["O", 0.0679, 0.4398, 0.7974], ["Sc", 0.5629, 0.4538, 0.7822], ["Sc", 0.9744, 0.1908, 0.6122], ["O", 0.6404, 0.8046, 0.7674], ["Sc", 0.2887, 0.4237, 0.7564], ["O", 0.7262, 0.2372, 0.8903], ["Mg", 0.7071, 0.1663, 0.6209], ["O", 0.2163, 0.1164, 0.96], ["O", 0.8295, 0.3002, 0.5949], ["Sc", 0.3908, 0.1878, 0.8408], ["N", 0.1185, 0.2973, 0.6325], ["Mg", 0.4746, 0.683, 0.6263], ["Sc", 0.4955, 0.6944, 0.7259], ["O", 0.2341, 0.9322, 0.5476], ["Sc", 0.1186, 0.11, 0.9005], ["O", 0.4861, 0.2456, 0.9445], ["Sc", 0.8955, 0.8948, 0.5531], ["O", 0.0742, 0.8298, 0.6654], ["Sc", 0.6868, 0.6797, 0.5422], ["O", 0.2468, 0.7468, 0.8847], ["O", 0.2986, 0.4533, 0.9545], ["O", 0.5632, 0.0523, 0.6442], ["Sc", 0.1601, 0.8745, 0.8423], ["O", 0.9178, 0.3878, 0.7076], ["O", 0.4924, 0.9954, 0.5503], ["Sc", 0.9107, 0.5775, 0.8942], ["N", 0.7743, 0.9761, 0.9383], ["Sc", 0.1706, 0.8957, 0.6077], ["Sc", 0.3798, 0.8813, 0.9025], ["Sc", 0.6163, 0.6588, 0.8947], ["Mg", 0.6275, 0.3599, 0.5309], ["Sc", 0.1275, 0.6347, 0.5387], ["O", 0.0341, 0.0227, 0.5906], ["O", 0.4597, 0.3419, 0.7337], ["Sc", 0.6412, 0.1795, 0.795], ["Sc", 0.0814, 0.4315, 0.6813], ["N", 0.0114, 0.5093, 0.5075], ["O", 0.6381, 0.1209, 0.9891], ["O", 0.9858, 0.9808, 0.5031], ["Sc", 0.8918, 0.2945, 0.9055], ["Sc", 0.1402, 0.1702, 0.7599], ["O", 0.7796, 0.8138, 0.5034], ["O", 0.4885, 0.7332, 0.9328], ["Sc", 0.5779, 0.9213, 0.8313]]}, "structure_after_r2scan": {"lattice_angstrom": [[10.9, 0.0, 0.0], [0.0, 10.9, 0.0], [0.0, 0.0, 30.644]], "sites_fractional": [["Ga", 0.0161, 0.0125, 0.4482], ["Ga", 0.2257, 0.2225, 0.433], ["Ga", 0.0018, 0.5069, 0.4517], ["Ga", 0.2807, 0.7705, 0.4463], ["Ga", 0.5012, 0.9921, 0.4381], ["Ga", 0.7188, 0.2163, 0.4453], ["Ga", 0.5265, 0.518, 0.4509], ["Ga", 0.7388, 0.7478, 0.4499], ["P", 0.1207, 0.3831, 0.4024], ["P", 0.3795, 0.1253, 0.3968], ["P", 0.129, 0.874, 0.4037], ["P", 0.383, 0.6225, 0.4038], ["P", 0.625, 0.3733, 0.4032], ["P", 0.8749, 0.1216, 0.4035], ["P", 0.6322, 0.8694, 0.3982], ["P", 0.8787, 0.6295, 0.4055], ["Ga", 0.9955, 0.2494, 0.3565], ["Ga", 0.247, 0.9966, 0.3552], ["Ga", 0.0024, 0.7507, 0.3574], ["Ga", 0.2546, 0.504, 0.3568], ["Ga", 0.5038, 0.2565, 0.3548], ["Ga", 0.7532, 0.9999, 0.3556], ["Ga", 0.5005, 0.7469, 0.3559], ["Ga", 0.7526, 0.5, 0.3581], ["P", 0.125, 0.125, 0.3112], ["P", 0.375, 0.375, 0.3112], ["P", 0.125, 0.625, 0.3112], ["P", 0.375, 0.875, 0.3112], ["P", 0.625, 0.125, 0.3112], ["P", 0.875, 0.375, 0.3112], ["P", 0.625, 0.625, 0.3112], ["P", 0.875, 0.875, 0.3112], ["Ga", 0.0, 0.0, 0.2668], ["Ga", 0.25, 0.25, 0.2668], ["Ga", 0.0, 0.5, 0.2668], ["Ga", 0.25, 0.75, 0.2668], ["Ga", 0.5, 0.0, 0.2668], ["Ga", 0.75, 0.25, 0.2668], ["Ga", 0.5, 0.5, 0.2668], ["Ga", 0.75, 0.75, 0.2668], ["P", 0.125, 0.375, 0.2223], ["P", 0.375, 0.125, 0.2223], ["P", 0.125, 0.875, 0.2223], ["P", 0.375, 0.625, 0.2223], ["P", 0.625, 0.375, 0.2223], ["P", 0.875, 0.125, 0.2223], ["P", 0.625, 0.875, 0.2223], ["P", 0.875, 0.625, 0.2223], ["Ga", 0.0, 0.25, 0.1778], ["Ga", 0.25, 0.0, 0.1778], ["Ga", 0.0, 0.75, 0.1778], ["Ga", 0.25, 0.5, 0.1778], ["Ga", 0.5, 0.25, 0.1778], ["Ga", 0.75, 0.0, 0.1778], ["Ga", 0.5, 0.75, 0.1778], ["Ga", 0.75, 0.5, 0.1778], ["P", 0.125, 0.125, 0.1334], ["P", 0.375, 0.375, 0.1334], ["P", 0.125, 0.625, 0.1334], ["P", 0.375, 0.875, 0.1334], ["P", 0.625, 0.125, 0.1334], ["P", 0.875, 0.375, 0.1334], ["P", 0.625, 0.625, 0.1334], ["P", 0.875, 0.875, 0.1334], ["Ga", 0.0013, 0.9991, 0.0882], ["Ga", 0.2468, 0.252, 0.0897], ["Ga", 0.9943, 0.5019, 0.087], ["Ga", 0.2439, 0.7563, 0.0871], ["Ga", 0.5045, 0.9957, 0.0882], ["Ga", 0.7474, 0.2533, 0.0872], ["Ga", 0.5007, 0.5037, 0.0876], ["Ga", 0.7484, 0.7465, 0.0859], ["P", 0.1159, 0.3671, 0.0435], ["P", 0.3759, 0.129, 0.0483], ["P", 0.115, 0.877, 0.0391], ["P", 0.3755, 0.6334, 0.0443], ["P", 0.6288, 0.3885, 0.041], ["P", 0.8722, 0.1194, 0.0459], ["P", 0.6187, 0.8648, 0.0406], ["P", 0.8691, 0.6211, 0.0388], ["Ga", 0.9709, 0.2548, 0.9988], ["Ga", 0.2563, 0.0063, 0.0024], ["Ga", 0.0053, 0.7271, 0.9918], ["Ga", 0.2312, 0.5167, 0.0083], ["Ga", 0.5222, 0.2351, 0.0056], ["Ga", 0.7482, 0.9964, 0.9995], ["Ga", 0.4624, 0.7754, 0.9928], ["Ga", 0.7562, 0.4927, 0.9859], ["N", 0.7183, 0.5438, 0.9287], ["Sc", 0.1653, 0.3434, 0.5728], ["Mg", 0.6548, 0.4014, 0.8746], ["Sc", 0.3337, 0.945, 0.7719], ["O", 0.2687, 0.5078, 0.8585], ["Sc", 0.5029, 0.1736, 0.6985], ["Sc", 0.96, 0.9661, 0.6929], ["O", 0.394, 0.5658, 0.7759], ["O", 0.2308, 0.9893, 0.8852], ["Sc", 0.412, 0.1334, 0.5936], ["Sc", 0.7079, 0.447, 0.6173], ["Sc", 0.2028, 0.5798, 0.9165], ["O", 0.8506, 0.6266, 0.7573], ["Mg", 0.6751, 0.8844, 0.6277], ["N", 0.4929, 0.7101, 0.5596], ["Sc", 0.2023, 0.6846, 0.6831], ["Sc", 0.7108, 0.9144, 0.7278], ["O", 0.2474, 0.2814, 0.8006], ["O", 0.1458, 0.5548, 0.7303], ["O", 0.1724, 0.014, 0.7945], ["O", 0.836, 0.4194, 0.8601], ["O", 0.7538, 0.2769, 0.5], ["O", 0.9819, 0.9579, 0.863], ["O", 0.8798, 0.9378, 0.7536], ["O", 0.6929, 0.7967, 0.864], ["O", 0.6375, 0.6289, 0.4733], ["Sc", 0.8473, 0.8628, 0.8997], ["Sc", 0.1234, 0.0798, 0.5357], ["O", 0.2828, 0.0316, 0.6312], ["O", 0.3334, 0.8121, 0.7235], ["Sc", 0.3042, 0.2718, 0.9473], ["Sc", 0.1427, 0.3764, 0.8529], ["O", 0.8707, 0.3711, 0.9717], ["O", 0.0676, 0.5889, 0.6488], ["O", 0.1405, 0.1236, 0.468], ["O", 0.0233, 0.7624, 0.5778], ["O", 0.9863, 0.1808, 0.9446], ["Sc", 0.3131, 0.6662, 0.8256], ["Sc", 0.9006, 0.036, 0.809], ["O", 0.2427, 0.2436, 0.8869], ["O", 0.5446, 0.7981, 0.6714], ["O", 0.7199, 0.3315, 0.7738], ["O", 0.3995, 0.884, 0.4675], ["O", 0.6097, 0.0954, 0.468], ["O", 0.9352, 0.1831, 0.7693], ["O", 0.3593, 0.9006, 0.973], ["Sc", 0.7964, 0.2325, 0.7143], ["O", 0.3739, 0.5846, 0.6831], ["O", 0.8054, 0.8639, 0.6738], ["O", 0.394, 0.2583, 0.6507], ["N", 0.6153, 0.561, 0.8356], ["O", 0.4816, 0.4442, 0.5029], ["Sc", 0.7366, 0.6853, 0.8092], ["O", 0.505, 0.0009, 0.8888], ["O", 0.2369, 0.516, 0.5672], ["O", 0.2699, 0.2025, 0.5576], ["O", 0.9956, 0.2287, 0.8551], ["Sc", 0.0211, 0.6179, 0.7843], ["Sc", 0.4755, 0.4286, 0.6725], ["O", 0.1542, 0.7332, 0.8006], ["N", 0.5239, 0.4923, 0.6117], ["O", 0.5178, 0.3016, 0.8314], ["O", 0.9086, 0.6748, 0.8404], ["O", 0.7765, 0.7643, 0.5908], ["O", 0.9391, 0.7342, 0.9352], ["O", 0.1815, 0.3079, 0.7172], ["Sc", 0.8948, 0.341, 0.8061], ["O", 0.7519, 0.0154, 0.5805], ["O", 0.1024, 0.0786, 0.7042], ["O", 0.2421, 0.7097, 0.5005], ["O", 0.656, 0.31, 0.6714], ["Sc", 0.3824, 0.8481, 0.5335], ["Sc", 0.3956, 0.9218, 0.6697], ["Sc", 0.2213, 0.1826, 0.6677], ["Sc", 0.878, 0.3677, 0.5364], ["O", 0.5761, 0.2156, 0.5701], ["O", 0.6566, 0.1036, 0.7337], ["Sc", 0.6242, 0.101, 0.9254], ["Sc", 0.419, 0.5372, 0.5561], ["Sc", 0.9228, 0.7114, 0.6361], ["O", 0.8551, 0.1218, 0.6663], ["O", 0.0535, 0.4757, 0.9014], ["O", 0.3705, 0.0584, 0.7162], ["N", 0.3934, 0.8379, 0.8271], ["Sc", 0.7757, 0.5192, 0.7141], ["O", 0.4658, 0.071, 0.8005], ["O", 0.1394, 0.6325, 0.9781], ["O", 0.7342, 0.4921, 0.5524], ["O", 0.5966, 0.54, 0.725], ["O", 0.7242, 0.043, 0.8222], ["O", 0.8036, 0.5691, 0.653], ["O", 0.0192, 0.2458, 0.5493], ["Sc", 0.6339, 0.0729, 0.5349], ["O", 0.2992, 0.7825, 0.6332], ["O", 0.0445, 0.442, 0.8008], ["Sc", 0.5484, 0.4504, 0.7847], ["Sc", 0.9576, 0.1861, 0.6126], ["O", 0.6219, 0.8038, 0.7689], ["Sc", 0.2767, 0.4232, 0.755], ["O", 0.711, 0.2372, 0.8955], ["Mg", 0.6925, 0.1635, 0.623], ["O", 0.2071, 0.1217, 0.9626], ["O", 0.8139, 0.2975, 0.5966], ["Sc", 0.3703, 0.1935, 0.8387], ["N", 0.1003, 0.2956, 0.6331], ["Mg", 0.4601, 0.6796, 0.6292], ["Sc", 0.4796, 0.6898, 0.7287], ["O", 0.2242, 0.9303, 0.5499], ["Sc", 0.1039, 0.1114, 0.9018], ["O", 0.4773, 0.2411, 0.9461], ["Sc", 0.8851, 0.8919, 0.554], ["O", 0.0601, 0.8263, 0.6673], ["Sc", 0.6761, 0.6774, 0.5424], ["O", 0.2311, 0.7435, 0.8865], ["O", 0.2915, 0.4527, 0.9563], ["O", 0.5492, 0.049, 0.6468], ["Sc", 0.1447, 0.8741, 0.8448], ["O", 0.9026, 0.3842, 0.7112], ["O", 0.4817, 0.9954, 0.5526], ["Sc", 0.8972, 0.5742, 0.8952], ["N", 0.7651, 0.971, 0.9402], ["Sc", 0.1578, 0.8918, 0.6094], ["Sc", 0.366, 0.8771, 0.9044], ["Sc", 0.6029, 0.6565, 0.8965], ["Mg", 0.614, 0.3575, 0.5321], ["Sc", 0.1189, 0.6345, 0.5402], ["O", 0.0216, 0.0184, 0.5925], ["O", 0.4459, 0.3364, 0.7358], ["Sc", 0.6234, 0.1749, 0.7961], ["Sc", 0.0628, 0.4292, 0.6826], ["N", 0.0063, 0.5017, 0.5106], ["O", 0.633, 0.12, 0.9914], ["O", 0.9777, 0.979, 0.5045], ["Sc", 0.8783, 0.2916, 0.9085], ["Sc", 0.1236, 0.1692, 0.7603], ["O", 0.7713, 0.8122, 0.5047], ["O", 0.4719, 0.7258, 0.9345], ["Sc", 0.5622, 0.9185, 0.8333]]}, "definitions": "The barrier for holes is the channel's valence edge less the insulator's, and that for electrons is the insulator's conduction edge less the channel's. By our own rule, the glass's valence edge passes over one filled level for every 20 anions, which in oxides usually puts it 0.2 to 0.7 eV under the highest, and with nitrogen can put it further. Its conduction edge passes over up to as many empty levels that are spread over fewer than ten atoms.", "run_times": ["r²SCAN and HSE06 on the channel's crystal in our DFT code (8 atoms): 15 s on 16 vCPUs (AMD EPYC).", "melt, quench and vibrations of the glass with PET-MAD, 6 runs (114 atoms): 1,962 to 2,820 s each on 4 vCPUs (AMD EPYC).", "r²SCAN relaxation of the glass in our DFT code, 6 runs (114 atoms): 216 to 716 s each on 16 vCPUs (Intel Xeon).", "levels of the glass in our DFT code, once with HSE06 and twice with dielectric-dependent PBE0, 6 runs (114 atoms): 264 to 464 s each on 16 vCPUs (AMD EPYC).", "melt and quench of the insulator on the channel with PET-MAD, 10 runs (226 atoms): 591 to 1,302 s each on 16 vCPUs (AMD EPYC, Intel Xeon).", "r²SCAN relaxation of the stack in our DFT code, 10 runs (226 atoms): 147 to 537 s each on 16 vCPUs (Intel Xeon)."]}